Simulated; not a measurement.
{"formula": "Fe2(SeO3)3", "space_group": "P6_3/m", "property": "relaxed structure and ground state", "method": {"name": "r²SCAN+rVV10", "program": "dft", "in_general": "The crystal is relaxed with density functional theory in a plane-wave PAW code, using r²SCAN+rVV10, with spin. That is r²SCAN, a meta-GGA functional, with the nonlocal rVV10 term for dispersion forces. DFT starts from a learned potential's guess (PET-MAD or PET-OMat) where that lies near the starting structure, and from the starting structure too where the guess goes far. A few collinear magnetic orders are tried wherever a moment survives, and the relaxation keeps the starting symmetry unless such an order lowers it. All this is at 0 K, for perfectly ordered crystals, without zero-point energy, spin–orbit coupling or a Hubbard U."}, "structure": {"cell": {"a": 7.804, "c": 7.318}, "sites": [["Fe", "4f", "1/3", "2/3", 0.046], ["Se", "6h", 0.3003, 0.0329, 0.25], ["O", "6h", 0.1163, 0.5216, 0.25], ["O", "12i", 0.184, 0.7699, 0.5704]], "relaxed_in": "r²SCAN+rVV10", "starting_structure": "a measured one from the Crystallography Open Database", "before_relaxation": {"space_group": "P6_3/m", "cell": {"a": 7.872, "c": 7.326}, "sites": [["Fe", "4f", "1/3", "2/3", 0.0461], ["Se", "6h", 0.3037, 0.0338, 0.25], ["O", "6h", 0.1197, 0.5204, 0.25], ["O", "12i", 0.1794, 0.7627, 0.5707]]}}, "values": {"volume_Å3_per_atom": 13.78, "density_g_per_cm3": 4.24, "formation_energy_eV_per_atom": -1.14, "cohesive_energy_eV_per_atom": 4.25, "band_gap_eV": 2.0, "least_direct_gap_eV": 2.03, "magnetic_order": "antiferromagnetic", "net_spin_moment_μB_per_formula_unit": 0.0, "largest_atomic_spin_moment_μB": 3.83}, "measured": ["Measured at an unlisted temperature: a = 7.872 Å and c = 7.326 Å (Kovrugin et al., The Journal of Physical Chemistry C, 2016; COD 1542288). The relaxed volume is 1.8% smaller. In the measured cell, the relaxed fractional coordinates put every atom within 0.05 Å of its measured place."], "notes_on_the_results": {"notes": ["Relaxed Fe₂(SeO₃)₃: space group P6_3/m, 28 atoms in the primitive cell, 13.78 Å³ per atom, 4.24 g/cm³", "Neighbours: Fe has 6 O (3 at 1.92 and 3 at 2.11 Å) [FeO₆ octahedron, uneven bonds, angles 76 to 102°]. Se has 3 O (2 at 1.69 and 1 at 1.73 Å) [SeO₃ trigonal pyramid]. O1 has 1 Se at 1.73 Å and 2 Fe at 2.11 Å. O2 has 1 Se at 1.69 Å and 1 Fe at 1.92 Å (Se–O–Fe 142°). The shortest Fe–Fe distance is 2.99 Å.", "Formation energy: −1.140 eV per atom, from ferromagnetic bcc Fe (space group Im-3m), trigonal Se (space group P3_121) and O₂ molecules.", "Magnetism: antiferromagnetic, with no net moment. Spins are opposed in all of the Fe–Fe pairs at 2.99 Å. The spins form alternating (111) layers, 1.7 Å apart. The moments within atomic spheres, whose radii are about 0.4 of each atom's shortest bond and so grow with it, are Fe ±3.83, O2 ±0.09 μB.", "This is the lowest state found from 12 collinear starts. On the structure relaxed from parallel spins, rougher runs with fewer k-points give the states these energies in meV per Fe, by the share of Fe–Fe pairs that are opposed: this order (all at 2.97 Å, all at 4.34 Å and none at 4.55 Å), −37; all at 2.97 Å, all at 4.34 Å and 1/3 at 4.55 Å, −34; none at 2.97 Å, all at 4.34 Å and half at 4.55 Å, −33; all at 2.97 Å, all at 4.34 Å and 2/3 at 4.55 Å, −31; parallel, 0. With each relaxed and with the full k-points, this state lies 38 meV per Fe below parallel spins. The list leaves out further states, from −28 up.", "Band gap (r²SCAN+rVV10): 2.00 eV, indirect, from a point near k = (0.2, 0.08, 0.19) to Γ. At their nearest, the two edges' k-points lie 0.29 Å⁻¹ apart. The least direct gap is 2.03 eV, at a point near k = (0.16, 0.05, 0.13). Here k is in the reciprocal axes of the conventional cell."]}, "run_times": {"this_calculation": ["The learned potential PET-OMat, first guess at the structure, which DFT may not use (28 atoms): 10 s on 4 vCPUs (AMD EPYC).", "r²SCAN+rVV10 single point, 5 runs (28 atoms, 3×3×3 k-mesh): from 17 s (light settings) to 49 s (spin-polarised, light settings) on 4 vCPUs (Intel Xeon), summing to 3.1 min.", "r²SCAN+rVV10 single point, 12 runs (spin-polarised): from 5 s (28 atoms, 48 k-points, light settings) to 39 s (56 atoms, 32 k-points, light settings) on 16 vCPUs, summing to 4.0 min.", "r²SCAN+rVV10 relaxation, 2 runs (28 atoms, spin-polarised): 13 s (3×3×3 k-mesh, 8 steps) and 14 s (36 k-points, 6 steps) on 16 vCPUs (AMD EPYC).", "r²SCAN+rVV10 single point with band energies, 3 runs (28 atoms, 5×5×5 k-mesh, spin-polarised): from 18 s (bands at 42 k-points) to 50 s (bands at 58 k-points) on 16 vCPUs, summing to 1.8 min.", "Together these used 1.9 vCPU-hours."]}}